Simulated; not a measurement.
{"material": "amorphous In₈Sb₇Te₆₁Se₂₄", "family": "infrared chalcogenide glasses", "design": {"base": "Te", "second": "Se", "second_percent": 24, "third": "In", "third_percent": 8, "fourth": "Sb", "fourth_percent": 7}, "nominal_atomic_percent": {"In": 8.0, "Sb": 7.0, "Se": 24.0, "Te": 61.0}, "method": "One cell of this glass, which learned potentials quenched from the melt and DFT then relaxed. One cell's values scatter about the glass's. The melts were cooled under a load, which was chosen to bring six trial glasses near their measured densities. So fast a quench leaves more disorder than a real glass has, and the composition may really crystallise or unmix. VASP then calculated the cells in r²SCAN+rVV10 at one k-point, without spin. A cell counts as relaxed if no force is over 0.15 eV/Å. A learned potential proposes how the ions follow a strain or a field, and directions in which it slides are pinned. That can leave one cell's modulus a fifth too high. The moduli are Voigt's averages, an upper bound. Neighbours are counted within 0.4 Å of the sum of their covalent radii but not across four-membered rings, and their means are over the atoms. The mean bond length averages each kind of bond's median. The formation energy is from the elements' crystals and molecules, whose runs had their own cutoff and k-meshes, with no correction. The electrons' responses are plain r²SCAN's. The spectrum is of independent electrons on a finer mesh, with the empty bands raised by HSE06's shift. Tauc's line is fitted where α is 100,000 to 400,000 per cm. The index is at 1550 nm, from that spectrum alone. The index leaves out the defects' absorption, below the Tauc gap or under 0.25 eV in r²SCAN. A nearly gapless cell's index can be a fifth from the others'.", "check_against_measurements": {"summary": "Against measurements on chalcogenide films and glasses, this method's mean error, and its root-mean-square error in a change, were: density 3% low and 4% (32 cases, and 1 with no value); Young's modulus 14% low and 20% (32 cases); index 7% high and 11% (18 cases); dielectric constant κ 4% high and 24% (8 cases, and 2 with no value); Tauc gap 22% low and 29% (27 cases). Over amorphous materials of all sorts, they were 1% high and 2% for 50 bond lengths, and 1% high and 13% for 53 coordination numbers. Between like materials the Tauc gap did no better than predicting no change. There were too few cases to judge dielectric constant κ. No formation energy or thermal conductivity was compared.", "properties": {"density": {"bar": "met", "least_change_taken_as_resolved": "10%"}, "Young's modulus": {"bar": "missed, with an error in a change of 20%, against a bar of 13% and 44% for predicting no change", "least_change_taken_as_resolved": "22%"}, "refractive index": {"bar": "missed, with an error in a change of 11%, against a bar of 3.5% and 22% for predicting no change", "least_change_taken_as_resolved": "13%"}, "mean bond length": {"bar": "missed, with an error in a change of 2.7% among films, against a bar of 2% and 22% for predicting no change", "least_change_taken_as_resolved": "4%"}, "mean coordination number": {"bar": "missed, with an error in a change of 13% (15% among films), against a bar of 10% and 69% for predicting no change", "least_change_taken_as_resolved": "17%"}}, "failed": {"Tauc gap, between like materials": "an error in a change of 29%, against a bar of 9% and 24% for predicting no change"}}, "atoms_in_the_cell": {"In": 9, "Sb": 7, "Se": 24, "Te": 62}, "density_g_per_cm3": 5.651, "youngs_modulus_gpa": 21.289, "mean_coordination": 2.549, "mean_bond_length_angstrom": 2.77, "formation_energy_ev_per_atom": -0.06, "bulk_modulus_gpa": 15.329, "shear_modulus_gpa": 8.391, "failures": [], "structure_from_the_learned_potential": {"cubic_cell_side_angstrom": 14.982, "positions_angstrom": {"In": [[7.865, 9.71, 1.781], [7.01, 9.599, 11.66], [12.072, 10.027, 2.24], [7.257, 7.197, 8.566], [10.79, 7.091, 10.45], [5.249, 11.915, 2.769], [6.684, 3.212, 4.435], [4.333, 5.663, 11.864], [7.403, 12.776, 14.539]], "Sb": [[10.393, 4.747, 4.53], [10.168, 11.494, 11.705], [8.336, 3.486, 8.497], [3.94, 5.612, 6.827], [4.733, 1.947, 8.149], [14.169, 14.035, 6.376], [4.552, 9.62, 14.899]], "Se": [[6.32, 6.627, 6.209], [1.958, 5.816, 10.76], [8.926, 2.963, 5.828], [4.435, 2.862, 5.7], [14.152, 12.073, 4.629], [13.489, 0.948, 0.384], [6.977, 8.941, 14.294], [7.291, 9.875, 8.943], [6.443, 5.484, 3.138], [5.394, 9.169, 2.506], [9.754, 11.285, 14.399], [13.195, 12.822, 8.64], [7.216, 1.104, 8.266], [6.597, 6.826, 11.133], [9.655, 8.85, 12.05], [7.572, 12.281, 11.81], [5.271, 4.329, 9.057], [9.756, 6.518, 8.197], [10.584, 2.163, 9.102], [4.807, 12.325, 0.044], [5.095, 14.599, 3.611], [2.734, 6.657, 4.522], [7.881, 12.279, 2.183], [3.93, 8.048, 8.094]], "Te": [[1.654, 9.478, 1.654], [7.209, 0.85, 2.895], [4.055, 9.714, 11.744], [13.576, 9.504, 7.645], [10.115, 13.302, 7.62], [2.352, 11.876, 3.47], [3.623, 14.01, 6.501], [3.016, 1.217, 2.487], [10.04, 6.43, 14.533], [7.548, 0.689, 14.597], [2.761, 10.042, 5.575], [4.233, 1.293, 14.087], [12.615, 3.747, 9.268], [11.484, 0.406, 5.895], [13.198, 8.865, 13.487], [1.201, 2.636, 11.257], [14.886, 6.86, 7.772], [13.626, 0.364, 9.152], [4.44, 13.934, 10.644], [13.521, 3.155, 11.953], [10.973, 14.149, 3.458], [5.418, 10.749, 5.703], [0.795, 4.162, 14.583], [8.692, 10.319, 5.187], [11.461, 11.322, 4.768], [10.458, 4.746, 12.161], [13.026, 5.36, 14.89], [1.549, 12.678, 7.79], [1.453, 14.932, 9.61], [9.322, 4.116, 0.935], [2.661, 12.089, 11.665], [11.788, 12.313, 0.666], [12.107, 8.536, 5.564], [1.454, 0.945, 13.593], [5.286, 12.522, 8.266], [13.892, 13.35, 12.57], [1.375, 7.033, 14.657], [4.716, 2.8, 11.685], [1.402, 0.693, 4.888], [0.512, 11.266, 14.765], [13.509, 7.366, 11.175], [1.174, 4.017, 7.937], [11.309, 14.604, 12.219], [1.832, 8.092, 9.519], [13.46, 10.855, 11.454], [0.953, 3.369, 2.311], [3.372, 4.79, 2.994], [14.8, 3.084, 5.661], [8.121, 12.96, 5.719], [11.986, 2.891, 3.135], [11.038, 0.822, 14.776], [13.09, 5.521, 2.657], [7.828, 3.645, 11.835], [6.613, 4.527, 0.739], [8.243, 0.871, 11.866], [13.82, 14.075, 2.357], [14.276, 8.655, 3.388], [9.767, 10.551, 8.746], [1.518, 13.656, 0.951], [4.088, 6.438, 14.606], [10.024, 8.054, 2.286], [12.556, 5.068, 6.379]]}}, "structure_relaxed_by_dft": {"cubic_cell_side_angstrom": 15.089, "positions_angstrom": {"In": [[7.719, 9.54, 2.065], [7.218, 9.448, 11.84], [11.861, 10.313, 2.413], [7.331, 7.184, 8.639], [10.983, 6.967, 10.65], [5.287, 11.968, 2.716], [6.905, 3.15, 4.423], [4.32, 6.406, 12.015], [7.632, 12.704, 14.737]], "Sb": [[10.64, 4.965, 4.619], [10.308, 11.482, 11.954], [8.634, 3.572, 8.596], [3.866, 5.544, 6.443], [5.047, 2.15, 8.207], [14.228, 14.24, 6.267], [4.521, 9.675, 14.95]], "Se": [[6.662, 7.083, 6.06], [2.084, 6.067, 10.693], [9.147, 3.13, 5.874], [4.687, 2.593, 5.675], [14.054, 12.23, 4.459], [13.529, 1.12, 0.136], [7.008, 9.01, 14.526], [7.305, 9.849, 9.13], [6.353, 5.348, 3.047], [5.184, 9.213, 2.556], [9.974, 11.229, 14.59], [13.38, 12.869, 8.38], [7.487, 1.194, 8.36], [6.8, 6.792, 11.264], [9.843, 8.797, 12.211], [7.732, 12.15, 12.001], [5.506, 4.626, 8.843], [9.853, 6.531, 8.353], [10.802, 2.214, 9.264], [4.965, 12.388, 0.027], [5.238, 14.725, 3.509], [2.405, 6.582, 4.392], [8.0, 12.144, 2.34], [3.942, 7.909, 7.852]], "Te": [[1.491, 9.604, 1.992], [7.529, 0.723, 3.018], [4.21, 9.709, 11.799], [13.068, 8.994, 8.092], [9.278, 13.118, 8.064], [2.319, 11.826, 3.609], [4.035, 14.009, 7.012], [3.221, 1.074, 2.44], [9.991, 6.363, 14.775], [7.701, 0.462, 14.651], [2.977, 10.043, 5.67], [3.854, 2.552, 14.222], [12.679, 3.961, 9.523], [11.781, 0.619, 5.96], [13.405, 9.068, 13.564], [0.773, 2.513, 11.189], [14.722, 6.72, 7.69], [13.8, 0.206, 9.131], [4.393, 14.036, 11.305], [13.289, 3.207, 12.222], [11.259, 14.779, 3.417], [5.69, 11.31, 5.803], [0.553, 4.376, 14.602], [7.762, 9.373, 5.482], [11.453, 12.108, 4.711], [10.408, 4.749, 12.428], [13.014, 5.76, 0.028], [1.757, 12.655, 7.764], [1.425, 14.736, 9.701], [9.415, 4.041, 1.185], [2.493, 11.953, 11.549], [12.177, 12.312, 0.516], [11.755, 8.887, 5.657], [1.769, 0.96, 13.265], [5.638, 13.022, 9.101], [13.725, 13.64, 12.564], [1.4, 7.025, 14.723], [4.596, 3.448, 11.635], [1.656, 0.579, 4.765], [1.143, 11.109, 14.666], [13.723, 7.44, 11.358], [1.706, 4.062, 7.785], [11.098, 14.645, 12.244], [1.83, 8.155, 9.278], [13.732, 11.097, 11.548], [0.827, 3.312, 2.134], [3.155, 4.673, 2.897], [0.308, 2.908, 5.644], [8.375, 12.717, 5.474], [12.063, 3.159, 2.971], [10.938, 0.75, 14.816], [13.317, 5.984, 2.765], [7.529, 3.412, 11.99], [6.645, 4.363, 0.676], [7.681, 0.65, 11.802], [14.267, 14.33, 1.803], [13.994, 8.916, 3.778], [9.771, 10.559, 8.776], [1.748, 13.588, 0.714], [4.134, 6.489, 14.846], [10.062, 8.137, 2.43], [12.777, 4.771, 6.503]]}}, "run_times": ["melt and quench on a learned NEP in LAMMPS, and an anneal on PET-MAD-S 1.6, 6 runs (98 to 102 atoms): 707 to 1,284 s each on 4 vCPUs (AMD EPYC, Intel Xeon).", "r²SCAN+rVV10 relaxation in VASP, 6 runs (98 to 102 atoms): 1,039 to 4,219 s each on 16 vCPUs (AMD EPYC, Intel Xeon).", "r²SCAN response to a field in VASP, with no result, 3 runs: 126 to 187 s each on 16 vCPUs (AMD EPYC).", "r²SCAN+rVV10 elastic constants in VASP, 6 runs (98 to 102 atoms): 1,232 to 1,728 s each on 16 vCPUs (AMD EPYC, Intel Xeon).", "HSE06 levels in VASP, 4 runs (98 to 102 atoms): 244 to 352 s each on 16 vCPUs (AMD EPYC).", "r²SCAN optical spectrum in VASP, 4 runs (98 to 102 atoms): 700 to 1,171 s each on 16 vCPUs (AMD EPYC, Intel Xeon).", "r²SCAN response to a field in VASP (102 atoms): 6,126 s on 16 vCPUs (AMD EPYC).", "r²SCAN+rVV10 force constants in VASP (102 atoms): 849 s on 16 vCPUs (AMD EPYC)."]}